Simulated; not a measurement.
{"formula": "Ga2Te3", "space_group": "Cm", "property": "electric field gradients and quadrupole couplings", "method": {"name": "r²SCAN+rVV10", "program": "dft", "known_error": "In our tests on 74 crystals, 83 quadrupole couplings of various elements lay typically 10% from the measured ones, and within 25% four times in five, though small ones can be far off."}, "notes": ["The gradients are for atoms at rest. Vzz is the tensor's principal value of largest size. A coupling is the size of eQVzz/h, for the isotope's tabulated quadrupole moment Q (Stone, IAEA, INDC(NDS)-0833, 2021). A site's number counts its element's sites in the structure's order.", "Spin–orbit coupling is left out, which can move the gradients at and beside Te. In our tests it moved some heavy elements' by next to nothing, and Bi's in Bi₂Se₃ by over half."], "caution": "Some of these results are doubtful; see the notes after them.", "structure": {"cell": {"a": 13.858, "b": 3.944, "c": 11.491, "beta": 95.86}, "sites": [["Ga", "2a", 0, 0, 0], ["Ga", "2a", 0.0149, 0, 0.3374], ["Ga", "2a", 0.2443, 0, 0.8365], ["Ga", "2a", 0.7577, 0, 0.512], ["Te", "2a", 0.0582, 0, 0.7927], ["Te", "2a", 0.333, 0, 0.6437], ["Te", "2a", 0.558, 0, 0.1444], ["Te", "2a", 0.5676, 0, 0.4931], ["Te", "2a", 0.8048, 0, 0.9754], ["Te", "2a", 0.8229, 0, 0.31]], "relaxed_in": "r²SCAN+rVV10", "starting_structure": "a calculated one from the Alexandria database"}, "values": {"sites": {"Ga1": {"Vzz_1e21_V_per_m2": -3.88, "asymmetry": 0.1, "Vzz_axis": "at 14° to its shortest bond (to Te)", "isotope": "69Ga", "quadrupole_coupling_size_MHz": 16.0, "highest_NQR_line_MHz": 8.04}, "Ga2": {"Vzz_1e21_V_per_m2": 3.18, "asymmetry": 0.94, "Vzz_axis": "at 73° to its shortest bond (to Te)", "isotope": "69Ga", "quadrupole_coupling_size_MHz": 13.1, "highest_NQR_line_MHz": 7.48}, "Ga3": {"Vzz_1e21_V_per_m2": -2.6, "asymmetry": 0.05, "Vzz_axis": "towards a neighbouring Te", "isotope": "69Ga", "quadrupole_coupling_size_MHz": 10.7, "highest_NQR_line_MHz": 5.37}, "Ga4": {"Vzz_1e21_V_per_m2": -2.83, "asymmetry": 0.89, "Vzz_axis": "towards a neighbouring Te", "isotope": "69Ga", "quadrupole_coupling_size_MHz": 11.7, "highest_NQR_line_MHz": 6.57}, "Te1": {"Vzz_1e21_V_per_m2": 23.3, "asymmetry": 0.96}, "Te2": {"Vzz_1e21_V_per_m2": -23.1, "asymmetry": 0.47}, "Te3": {"Vzz_1e21_V_per_m2": -42.6, "asymmetry": 0.09}, "Te4": {"Vzz_1e21_V_per_m2": 15.7, "asymmetry": 0.89}, "Te5": {"Vzz_1e21_V_per_m2": -24.2, "asymmetry": 0.19}, "Te6": {"Vzz_1e21_V_per_m2": 24.0, "asymmetry": 0.15}}}, "ground_state": {"method": "r²SCAN+rVV10", "program": "dft", "energy_above_hull_meV_per_atom": 95, "magnetic_order": "none"}, "notes_on_the_results": {"notes": ["By Löwdin's projections, Ga1's p orbital along the axis of Vzz holds 0.66 electrons, and the two across it 0.61 each on average; Ga2's p orbital along the axis of Vzz holds 0.61 electrons, and the two across it 0.61 each on average; Ga4's p orbital along the axis of Vzz holds 0.67 electrons, and the two across it 0.63 each on average. These counts move charge from anions to cations, so they compare only between sites with like neighbours, and to about 0.03 electron. In our tests an imbalance of under 0.2 electron followed the gradient poorly.", "At Te1, Te2, Te3, Te4, Te5 and Te6, a coarser mesh of k-points may change the gradient by up to a quarter, or by 0.04 × 10²¹ V/m² where it is small.", "Where the asymmetry is near 1, Vzz's sign and axis say little.", "The remaining notes are on the crystal's structure and ground state.", "The crystal lies 95 meV per atom above another structure of this formula, one from the Materials Project in space group Cc."]}, "run_times": {"this_property": ["r²SCAN+rVV10 single point with electric field gradients, 2 runs (10 atoms): 44 s (648 k-points) and 81 s (1,440 k-points) on 16 vCPUs (AMD EPYC).", "r²SCAN+rVV10 single point (10 atoms, 324 k-points): 34 s on 16 vCPUs (AMD EPYC).", "Together these used 42 vCPU-minutes."]}}